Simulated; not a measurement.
{"formula": "CaGa2O4", "space_group": "Pnma", "property": "Raman spectrum", "method": {"name": "harmonic modes at Γ, from force constants, Born charges and Raman tensors by perturbation theory in r²SCAN, with Placzek's formula for a powder's areas at 532 nm and 300 K, off resonance", "program": "The DFT code, with our own scripts for the modes, their symmetries and their areas", "known_error": "In our tests on 40 insulators, half of 110 measured Raman lines were met within 1.4%, and nine in ten within 7%; the line of largest area was the one that is measured strongest in 8 of 10 crystals (whose spectra we took from memory), and no efficiency was set against a measured one."}, "notes": ["Strongest means of largest area. Widths aren't calculated, and a narrow line may stand taller.", "Only a few kinds of bond are examined in naming a mode's motion, so it may also stretch others.", "The remaining notes are on the crystal's structure and ground state.", "A real form can lie above another if it is made at high pressure or temperature. DFT can also misrank two forms, as r²SCAN puts rutile above anatase, and hcp Co above bcc.", "The gap in r²SCAN is typically 20 to 30% too narrow, by our tests."], "structure": {"cell": {"a": 9.115, "b": 2.984, "c": 10.565}, "sites": [["Ca", "4c", 0.2426, 0.25, 0.1547], ["Ga", "4c", 0.0645, 0.25, 0.3885], ["Ga", "4c", 0.0821, 0.25, 0.8959], ["O", "4c", 0.0818, 0.25, 0.5721], ["O", "4c", 0.2958, 0.25, 0.8394], ["O", "4c", 0.3824, 0.25, 0.5222], ["O", "4c", 0.4732, 0.25, 0.2836]], "relaxed_in": "r²SCAN", "starting_structure": "a calculated one from the Materials Project"}, "values": {"lines_allowed_by_symmetry": 42, "strongest_line_cm-1": 636, "strongest_line_percent_of_area": 25, "strongest_line_efficiency_1e-9_per_cm_per_sr": 21, "total_efficiency_1e-9_per_cm_per_sr": 83, "lines": [{"frequency_cm-1": 124, "symmetry": "Ag", "area_percent_of_strongest": 11, "kinetic_energy_and_motion": "Ga 72%"}, {"frequency_cm-1": 124, "symmetry": "B1g", "area_percent_of_strongest": 4, "kinetic_energy_and_motion": "Ga 82%"}, {"frequency_cm-1": 138, "symmetry": "B3g", "area_percent_of_strongest": 4, "kinetic_energy_and_motion": "Ga 92%"}, {"frequency_cm-1": 154, "symmetry": "B1g", "area_percent_of_strongest": "<1", "kinetic_energy_and_motion": "Ga 69%, Ca 27%"}, {"frequency_cm-1": 158, "symmetry": "B3g", "area_percent_of_strongest": "<1", "kinetic_energy_and_motion": "Ga 78%"}, {"frequency_cm-1": 165, "symmetry": "B2g", "area_percent_of_strongest": 2, "kinetic_energy_and_motion": "Ga 72%, Ca 17%"}, {"frequency_cm-1": 174, "symmetry": "B3g", "area_percent_of_strongest": 5, "kinetic_energy_and_motion": "Ca 80%, Ga 16%"}, {"frequency_cm-1": 180, "symmetry": "B2g", "area_percent_of_strongest": "<1", "kinetic_energy_and_motion": "Ga 80%"}, {"frequency_cm-1": 181, "symmetry": "B1g", "area_percent_of_strongest": "<1", "kinetic_energy_and_motion": "Ca 63%, Ga 32%"}, {"frequency_cm-1": 181, "symmetry": "Ag", "area_percent_of_strongest": 2, "kinetic_energy_and_motion": "Ca 56%, Ga 35%"}, {"frequency_cm-1": 213, "symmetry": "Ag", "area_percent_of_strongest": 3, "kinetic_energy_and_motion": "Ga 55%, Ca 40%"}, {"frequency_cm-1": 231, "symmetry": "B2g", "area_percent_of_strongest": 2, "kinetic_energy_and_motion": "Ca 47%, O 40%"}, {"frequency_cm-1": 247, "symmetry": "Ag", "area_percent_of_strongest": 7, "kinetic_energy_and_motion": "Ga 94%"}, {"frequency_cm-1": 270, "symmetry": "B2g", "area_percent_of_strongest": "<1", "kinetic_energy_and_motion": "Ga 56%, O 43%"}, {"frequency_cm-1": 282, "symmetry": "Ag", "area_percent_of_strongest": 3, "kinetic_energy_and_motion": "O 67%, Ca 17%, Ga 15%"}, {"frequency_cm-1": 291, "symmetry": "B2g", "area_percent_of_strongest": 2, "kinetic_energy_and_motion": "Ca 57%, O 26%, Ga 17%"}, {"frequency_cm-1": 299, "symmetry": "B2g", "area_percent_of_strongest": "<1", "kinetic_energy_and_motion": "Ga 45%, Ca 34%, O 21%"}, {"frequency_cm-1": 314, "symmetry": "Ag", "area_percent_of_strongest": 47, "kinetic_energy_and_motion": "O 55%, Ca 29%, Ga 16%"}, {"frequency_cm-1": 321, "symmetry": "B2g", "area_percent_of_strongest": 2, "kinetic_energy_and_motion": "Ga 80%"}, {"frequency_cm-1": 342, "symmetry": "Ag", "area_percent_of_strongest": 5, "kinetic_energy_and_motion": "Ga 46%, O 30%, Ca 24%"}, {"frequency_cm-1": 345, "symmetry": "B1g", "area_percent_of_strongest": 5, "kinetic_energy_and_motion": "O 92%; stretches Ga–O"}, {"frequency_cm-1": 352, "symmetry": "B3g", "area_percent_of_strongest": 3, "kinetic_energy_and_motion": "O 93%; stretches Ga–O"}, {"frequency_cm-1": 381, "symmetry": "Ag", "area_percent_of_strongest": 7, "kinetic_energy_and_motion": "O 51%, Ga 37%"}, {"frequency_cm-1": 390, "symmetry": "B2g", "area_percent_of_strongest": "<1", "kinetic_energy_and_motion": "O 94%; stretches Ga–O"}, {"frequency_cm-1": 391, "symmetry": "B3g", "area_percent_of_strongest": 5, "kinetic_energy_and_motion": "O 96%; stretches Ga–O"}, {"frequency_cm-1": 395, "symmetry": "Ag", "area_percent_of_strongest": 25, "kinetic_energy_and_motion": "O 97%; stretches Ga–O"}, {"frequency_cm-1": 403, "symmetry": "B1g", "area_percent_of_strongest": "<1", "kinetic_energy_and_motion": "O 93%; stretches Ga–O"}, {"frequency_cm-1": 435, "symmetry": "B1g", "area_percent_of_strongest": 13, "kinetic_energy_and_motion": "O 99%; stretches Ga–O"}, {"frequency_cm-1": 435, "symmetry": "B2g", "area_percent_of_strongest": 28, "kinetic_energy_and_motion": "O 94%; stretches Ga–O"}, {"frequency_cm-1": 447, "symmetry": "Ag", "area_percent_of_strongest": 16, "kinetic_energy_and_motion": "O 78%, Ga 19%; stretches Ga–O"}, {"frequency_cm-1": 450, "symmetry": "B3g", "area_percent_of_strongest": 18, "kinetic_energy_and_motion": "O 97%; stretches Ga–O"}, {"frequency_cm-1": 475, "symmetry": "B3g", "area_percent_of_strongest": "<1", "kinetic_energy_and_motion": "O 95%; stretches Ga–O"}, {"frequency_cm-1": 483, "symmetry": "B1g", "area_percent_of_strongest": "<1", "kinetic_energy_and_motion": "O 95%; stretches Ga–O"}, {"frequency_cm-1": 484, "symmetry": "Ag", "area_percent_of_strongest": 17, "kinetic_energy_and_motion": "O 96%; stretches Ga–O"}, {"frequency_cm-1": 503, "symmetry": "B2g", "area_percent_of_strongest": "<1", "kinetic_energy_and_motion": "O 87%"}, {"frequency_cm-1": 556, "symmetry": "B2g", "area_percent_of_strongest": 3, "kinetic_energy_and_motion": "O 95%; stretches Ga–O"}, {"frequency_cm-1": 575, "symmetry": "Ag", "area_percent_of_strongest": 28, "kinetic_energy_and_motion": "O 99%; stretches Ga–O"}, {"frequency_cm-1": 616, "symmetry": "B2g", "area_percent_of_strongest": "<1", "kinetic_energy_and_motion": "O 89%; stretches Ga–O"}, {"frequency_cm-1": 636, "symmetry": "Ag", "area_percent_of_strongest": 100, "kinetic_energy_and_motion": "O 99%"}, {"frequency_cm-1": 645, "symmetry": "B2g", "area_percent_of_strongest": 2, "kinetic_energy_and_motion": "O 95%; stretches Ga–O"}, {"frequency_cm-1": 669, "symmetry": "Ag", "area_percent_of_strongest": 19, "kinetic_energy_and_motion": "O 95%; stretches Ga–O"}, {"frequency_cm-1": 679, "symmetry": "B2g", "area_percent_of_strongest": 4, "kinetic_energy_and_motion": "O 92%; stretches Ga–O"}], "optical_modes_by_where_symmetry_allows_them": {"Raman": "14Ag + 7B1g + 14B2g + 7B3g", "infrared": "13B1u + 6B2u + 13B3u", "neither Raman nor infrared": "7Au"}, "mean_electronic_permittivity": 3.96}, "ground_state": {"method": "r²SCAN", "program": "dft", "energy_above_hull_meV_per_atom": 8, "magnetic_order": "none"}, "notes_on_the_results": {"notes": ["In the vibration at 636 cm⁻¹, with the largest move of an atom taken as 0.1 Å, the first-order changes of length include −0.02 to +0.08 Å for Ga–O (1.95 to 2.04 Å long, and changing most at 1.95) and −0.08 to +0.01 Å for Ca–O (2.34 to 2.54 Å long, and changing most at 2.36).", "For the three strongest lines, the sites with at least 15% of the kinetic energy are: O1 (89%) in the Ag line at 636 cm⁻¹; O2 (46%) and Ca (29%) in the Ag line at 314 cm⁻¹; O3 (70%) and O1 (15%) in the Ag line at 575 cm⁻¹. An element's sites are numbered in the structure's order.", "A separate calculation of its harmonic spectrum, by frozen waves, found no imaginary mode at its own wavevectors.", "The remaining notes are on the crystal's structure and ground state.", "The crystal lies 8 meV per atom above another structure of this formula, a measured one (COD 2002270) in space group Pna2_1."]}, "run_times": {"this_property": ["r²SCAN DFPT Γ-point phonons, permittivity and Born charges with their ground state (28 atoms, 40 k-points, further k-points of its own for the field's response): 70 s on 16 vCPUs (AMD EPYC).", "r²SCAN DFPT Raman tensors and χ⁽²⁾ with their ground state (28 atoms, 24 k-points, 72-point k-mesh for the density and further k-points of its own for the field's response): 2.0 min on 16 vCPUs (AMD EPYC).", "Together these used 51 vCPU-minutes."]}}